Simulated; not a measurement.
{"formula": "Zr3AgGa3", "space_group": "C2/m", "property": "electric field gradients and quadrupole couplings", "method": {"name": "r²SCAN", "program": "dft", "known_error": "In our tests on 74 crystals, 83 quadrupole couplings of various elements lay typically 10% from the measured ones, and within 25% four times in five, though small ones can be far off."}, "notes": ["The gradients are for atoms at rest. Vzz is the tensor's principal value of largest size. A coupling is the size of eQVzz/h, for the isotope's tabulated quadrupole moment Q (Stone, IAEA, INDC(NDS)-0833, 2021). A site's number counts its element's sites in the structure's order."], "caution": "Some of these results are doubtful; see the notes after them.", "structure": {"cell": {"a": 10.434, "b": 4.058, "c": 13.275, "beta": 109.57}, "sites": [["Zr", "4i", 0.0146, 0, 0.3693], ["Zr", "4i", 0.1102, 0, 0.922], ["Zr", "4i", 0.2383, 0, 0.221], ["Ag", "4i", 0.2671, 0, 0.6013], ["Ga", "4i", 0.3799, 0, 0.4488], ["Ga", "4i", 0.3856, 0, 0.9272], ["Ga", "4i", 0.4811, 0, 0.775]], "relaxed_in": "r²SCAN", "starting_structure": "a guess, made by putting other elements into a known structure and scaling its cell"}, "values": {"sites": {"Zr1": {"Vzz_1e21_V_per_m2": -4.29, "asymmetry": 0.88, "isotope": "91Zr", "quadrupole_coupling_size_MHz": 18.3, "highest_NQR_line_MHz": 4.93}, "Zr2": {"Vzz_1e21_V_per_m2": -3.55, "asymmetry": 0.76, "isotope": "91Zr", "quadrupole_coupling_size_MHz": 15.1, "highest_NQR_line_MHz": 4.16}, "Zr3": {"Vzz_1e21_V_per_m2": 4.11, "asymmetry": 0.96, "isotope": "91Zr", "quadrupole_coupling_size_MHz": 17.5, "highest_NQR_line_MHz": 4.66}, "Ag": {"Vzz_1e21_V_per_m2": 5.41, "asymmetry": 0.96}, "Ga1": {"Vzz_1e21_V_per_m2": 4.08, "asymmetry": 0.24, "Vzz_axis": "at 44° to its shortest bond (to Ga)", "isotope": "69Ga", "quadrupole_coupling_size_MHz": 16.9, "highest_NQR_line_MHz": 8.51}, "Ga2": {"Vzz_1e21_V_per_m2": -1.81, "asymmetry": 0.46, "Vzz_axis": "along b", "isotope": "69Ga", "quadrupole_coupling_size_MHz": 7.48, "highest_NQR_line_MHz": 3.87}, "Ga3": {"Vzz_1e21_V_per_m2": -3.67, "asymmetry": 0.82, "Vzz_axis": "along b", "isotope": "69Ga", "quadrupole_coupling_size_MHz": 15.2, "highest_NQR_line_MHz": 8.39}}}, "ground_state": {"method": "r²SCAN", "program": "dft", "energy_above_hull_meV_per_atom": 77, "magnetic_order": "none"}, "notes_on_the_results": {"notes": ["By Löwdin's projections, Ga1's p orbital along the axis of Vzz holds 0.87 electrons, and the two across it 0.95 each on average; Ga2's p orbital along the axis of Vzz holds 0.92 electrons, and the two across it 0.84 each on average; Ga3's p orbital along the axis of Vzz holds 0.93 electrons, and the two across it 0.86 each on average. These counts move charge from anions to cations, so they compare only between sites with like neighbours, and to about 0.03 electron. In our tests an imbalance of under 0.2 electron followed the gradient poorly.", "At Zr1, Zr2, Zr3 and Ag, a coarser mesh of k-points may change the gradient by up to a quarter, or by 0.04 × 10²¹ V/m² where it is small.", "Where the asymmetry is near 1, Vzz's sign and axis say little."]}, "run_times": {"this_property": ["r²SCAN single point with electric field gradients, 2 runs (14 atoms): 52 s (400 k-points) and 83 s (800 k-points) on 16 vCPUs (Intel Xeon).", "r²SCAN single point (14 atoms, 400 k-points): 42 s on 16 vCPUs (Intel Xeon).", "Together these used 47 vCPU-minutes."]}}